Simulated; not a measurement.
{"material": "amorphous SiO₂/largely crystalline HfO₂ with an oxide layer of 50% Sr and 50% Y", "family": "dipole layers between amorphous silica and largely crystalline hafnia", "design": {"dopant": "Sr", "codopant": "Y", "share": 50}, "added_cations_1e14_per_cm2": {"Sr": 3.63, "Y": 3.63}, "method": "Learned potentials made this structure. NEP89 quenched the two films, and PET-MAD relaxed them, and then, with every mass set to 25 u, melted the middle of the stack at 5000 K, held it at 3200 K for 4.5 ps, cooled it to 1400 K in 9 ps and then to 100 K, and relaxed it. r²SCAN at 500 eV (PAW, Γ point, dipole correction) then relaxed it for up to 12 steps, towards 0.12 eV/Å. Atoms tagged 0 stayed where the potentials put them, and those tagged 2 moved as one body. The undoped stacks' and crystalline oxides' values were calculated beforehand in the DFT code, with the same PAW files. A threshold shift is the vacuum step of a blank, which is the same stack with a layer of HfO₂, less this stack's.", "check_against_measurements": "This method missed its check: for six elements, differences between mean shifts were 0.32 V off, where 0.25 was allowed and predicting no change gives 0.44. That supports a large change's direction, and not its size. The other quantities are unchecked. Measured with Sr alone, in other stacks: the most negative of five caps of unknown dose (Kirsch et al., Applied Physics Letters, 2008), whose shifts were 0.25 to 0.6 V in size (Sivasubramani et al., VLSI Symposium 2007). Measured with Y alone, in other stacks: −0.14 V for 0.1 nm of its oxide, and −0.22 V for 0.7 nm (Zheng et al., IEEE Transactions on Electron Devices, 2022).", "limits": "There is no silicon channel, gate metal or fixed charge, and the layer was put at the interface by hand. The potentials have no explicit long-range electrostatics. PET-MAD's energies favour large dipoles more than r²SCAN's do, so it probably exaggerates differences between layers. The slab's free faces can set its gap. The melt's height is fixed by an assumed volume for each oxide, which the added thickness mostly repeats.", "note": "This is one small glass. Its step scatters from glass to glass by 0.6 to 1.2 V, depending on the layer, so only the mean of many is a prediction. A state's shares are as the DFT code divides it among the atoms, and another division would give other shares.", "zero_of_the_shifts": "The blank only adds HfO₂ to HfO₂, which should shift nothing, yet its vacuum step lies 0.26 ± 0.05 V from that of the stack with no layer, for an unknown cause. So the zero of these shifts is unsure by about that much, and those from the blank were mostly more negative than the measured ones.", "threshold_shift_of_all_cells_V": {"mean": -0.611, "standard_error": 0.078, "cells": 128, "mean_from_the_stack_with_no_layer": -0.346}, "r2SCAN": {"vacuum_step_hafnia_less_silica_eV": -2.409, "slab_gap_eV": 2.629, "highest_filled_state_shares": {"O": 0.95, "Si": 0.04, "Hf": 0.0, "Y": 0.0, "Sr": 0.01}, "lowest_empty_state_shares": {"O": 0.4, "Si": 0.0, "Hf": 0.59, "Y": 0.0, "Sr": 0.0}, "threshold_shift_V": 1.459, "largest_force_left_eV_per_angstrom": 0.116, "dopants": {"Sr": {"effective_coordination_number": 5.38, "oxygen_bond_angstrom": 2.557, "share_of_its_oxygens_on_Si": 0.65, "share_of_its_oxygens_on_Hf": 0.35}, "Y": {"effective_coordination_number": 5.09, "oxygen_bond_angstrom": 2.248, "share_of_its_oxygens_on_Si": 0.37, "share_of_its_oxygens_on_Hf": 0.63}}, "Si_O_Si_bridges": 40, "oxygens_on_one_Si": 16, "O_O_bonds": 0}, "structure_from_the_learned_potentials": {"cell_angstrom": [10.5, 10.5, 29.0], "elements": "O O O O Si O O Si O O O Si O O Si O O Si O O O O O O O O O O Si O Si O Si O O Si O Si O O O O Si O Si O O Si O O Si Si Si O O Si O O O O O Si Si O Si Si O Si Si Si O O O O O O O O O O Hf Hf Hf Hf Hf O Hf O O Hf Hf O O O O O O O O Hf O O O Hf Hf O Hf O O Hf Hf O Hf O O Hf O O O O O O Hf O O Hf Hf Hf O O Hf Hf Hf O Hf O O O O O O O O O Y Sr Y O O Y Sr O O O Y O Sr O O O Sr O", "tags": "010000101011000010001100101101100111011101101010101010001111111000110110212121212221211122121222221122121221111222212111122112112111222211111221111111111111111111", "positions_angstrom": [[1.927, 1.31, 7.542], [9.051, 4.402, 16.381], [3.949, 4.829, 5.771], [0.362, 1.265, 5.421], [1.901, 1.433, 5.909], [4.692, 8.739, 5.286], [1.31, 5.583, 17.896], [2.369, 4.428, 5.9], [0.435, 1.316, 15.891], [0.579, 6.617, 7.344], [10.03, 5.838, 9.224], [1.482, 6.558, 16.543], [9.398, 4.539, 7.122], [5.057, 4.369, 7.971], [8.849, 8.543, 5.966], [2.846, 0.21, 5.394], [4.885, 10.48, 14.346], [0.757, 1.27, 8.658], [10.086, 7.746, 5.245], [2.122, 8.178, 5.765], [0.585, 2.673, 9.497], [2.792, 6.147, 15.672], [7.41, 8.107, 5.333], [7.438, 3.297, 8.347], [5.818, 3.228, 10.419], [5.612, 6.641, 6.58], [4.773, 7.939, 9.452], [3.52, 6.775, 11.655], [5.364, 5.053, 6.54], [8.189, 5.649, 11.716], [6.031, 2.513, 11.865], [6.166, 9.104, 7.405], [8.04, 3.655, 6.87], [4.874, 1.289, 11.758], [8.088, 7.571, 9.843], [9.449, 7.484, 8.967], [9.86, 1.13, 7.854], [10.191, 0.38, 16.984], [7.516, 1.777, 11.937], [1.158, 0.067, 9.646], [2.357, 2.89, 5.347], [9.311, 10.494, 10.973], [10.069, 4.755, 15.198], [6.804, 4.389, 6.059], [1.607, 2.412, 15.529], [1.598, 4.3, 7.356], [4.32, 9.255, 11.622], [5.981, 8.136, 6.097], [6.76, 9.907, 11.394], [1.528, 5.65, 5.146], [5.3, 10.432, 11.002], [9.491, 1.085, 6.266], [6.212, 4.066, 9.102], [8.904, 10.156, 5.815], [3.611, 9.394, 7.592], [0.962, 7.053, 5.827], [5.749, 3.365, 13.167], [10.491, 8.355, 9.845], [8.27, 10.02, 13.411], [0.919, 3.84, 15.214], [6.59, 5.547, 9.576], [8.072, 0.22, 11.978], [4.646, 7.684, 11.05], [8.875, 8.168, 7.54], [4.966, 9.235, 8.483], [0.256, 5.11, 7.86], [6.119, 7.216, 11.581], [7.305, 6.458, 10.699], [3.306, 9.262, 5.993], [0.252, 9.745, 10.686], [5.151, 0.044, 9.411], [8.444, 2.309, 6.046], [2.529, 6.495, 23.792], [2.518, 0.04, 20.159], [2.525, 1.246, 23.795], [2.298, 8.572, 14.172], [6.026, 8.935, 23.851], [9.625, 0.041, 20.256], [4.274, 1.285, 21.841], [4.146, 5.43, 18.186], [9.527, 5.124, 22.321], [4.277, 2.538, 23.425], [0.778, 7.787, 23.422], [6.028, 4.376, 18.234], [7.776, 7.788, 23.422], [2.481, 5.314, 20.177], [2.629, 3.861, 18.426], [1.6, 8.067, 17.092], [7.776, 1.288, 21.84], [0.777, 2.537, 23.423], [0.703, 1.488, 19.754], [2.527, 8.936, 23.854], [5.013, 7.134, 14.266], [0.778, 4.009, 22.034], [0.773, 1.286, 21.839], [2.527, 3.687, 23.852], [9.525, 6.492, 23.793], [7.774, 6.537, 21.838], [7.3, 6.206, 17.981], [2.496, 9.301, 18.399], [6.025, 6.494, 23.793], [9.527, 3.683, 23.846], [2.318, 7.873, 19.808], [2.529, 10.374, 22.326], [4.164, 6.696, 19.756], [6.026, 1.245, 23.795], [6.026, 5.124, 22.322], [9.531, 2.575, 20.175], [9.48, 5.48, 20.187], [0.724, 6.575, 19.679], [4.16, 1.349, 19.74], [7.776, 9.261, 22.035], [6.027, 10.374, 22.325], [9.527, 8.932, 23.846], [6.027, 3.686, 23.849], [8.114, 1.262, 19.68], [4.274, 6.535, 21.836], [6.094, 0.392, 19.938], [9.701, 7.363, 18.616], [4.61, 2.933, 18.604], [6.001, 5.417, 20.129], [4.276, 4.008, 22.035], [4.276, 7.786, 23.423], [0.917, 0.107, 18.093], [7.362, 3.019, 18.763], [7.777, 2.538, 23.423], [8.444, 7.946, 16.878], [5.813, 9.283, 18.451], [4.277, 9.259, 22.036], [2.533, 2.545, 19.983], [2.833, 6.825, 13.577], [7.75, 7.023, 19.749], [9.528, 10.374, 22.323], [0.78, 9.26, 22.036], [2.527, 5.123, 22.322], [7.776, 4.01, 22.034], [6.393, 8.684, 16.581], [0.111, 6.346, 15.675], [7.779, 8.872, 18.72], [4.206, 8.026, 18.071], [2.457, 1.78, 14.307], [9.527, 1.242, 23.795], [0.776, 6.535, 21.838], [0.773, 3.015, 18.359], [9.365, 3.98, 18.42], [4.782, 2.312, 15.187], [4.905, 6.643, 16.314], [5.796, 4.581, 16.262], [4.147, 0.074, 18.136], [6.373, 8.963, 14.214], [10.238, 8.222, 13.763], [9.607, 9.503, 16.357], [2.753, 2.794, 16.656], [5.84, 7.96, 19.991], [2.93, 10.384, 13.269], [8.046, 7.454, 15.015], [10.371, 4.579, 11.512], [9.048, 1.155, 17.832], [1.022, 9.611, 12.079], [1.141, 6.215, 12.981], [7.112, 5.294, 13.888], [9.396, 4.677, 13.786]]}, "structure_after_r2SCAN": {"cell_angstrom": [10.5, 10.5, 29.0], "elements": "O O O O Si O O Si O O O Si O O Si O O Si O O O O O O O O O O Si O Si O Si O O Si O Si O O O O Si O Si O O Si O O Si Si Si O O Si O O O O O Si Si O Si Si O Si Si Si O O O O O O O O O O Hf Hf Hf Hf Hf O Hf O O Hf Hf O O O O O O O O Hf O O O Hf Hf O Hf O O Hf Hf O Hf O O Hf O O O O O O Hf O O Hf Hf Hf O O Hf Hf Hf O Hf O O O O O O O O O Y Sr Y O O Y Sr O O O Y O Sr O O O Sr O", "tags": "010000101011000010001100101101100111011101101010101010001111111000110110212121212221211122121222221122121221111222212111122112112111222211111221111111111111111111", "positions_angstrom": [[1.927, 1.31, 7.542], [9.021, 3.652, 16.124], [3.949, 4.829, 5.771], [0.362, 1.265, 5.421], [1.901, 1.433, 5.909], [4.692, 8.739, 5.286], [1.361, 4.742, 17.664], [2.369, 4.428, 5.9], [0.523, 0.482, 15.681], [0.579, 6.617, 7.344], [10.05, 5.774, 9.225], [1.521, 5.732, 16.317], [9.398, 4.539, 7.122], [5.057, 4.369, 7.971], [8.849, 8.543, 5.966], [2.846, 0.21, 5.394], [4.834, 9.722, 14.286], [0.757, 1.27, 8.658], [10.086, 7.746, 5.245], [2.122, 8.178, 5.765], [0.622, 2.641, 9.498], [2.846, 5.357, 15.458], [7.41, 8.107, 5.333], [7.438, 3.297, 8.347], [5.724, 2.844, 10.255], [5.612, 6.641, 6.58], [4.884, 7.864, 9.378], [3.654, 6.5, 11.476], [5.364, 5.053, 6.54], [8.41, 5.811, 11.891], [5.933, 2.307, 11.774], [6.166, 9.104, 7.405], [8.04, 3.655, 6.87], [4.848, 1.044, 11.878], [7.99, 7.323, 9.704], [9.406, 7.397, 8.925], [9.86, 1.13, 7.854], [10.268, -0.412, 16.801], [7.422, 1.605, 12.035], [1.073, 0.028, 9.656], [2.357, 2.89, 5.347], [9.334, 10.478, 11.096], [10.117, 3.968, 14.99], [6.804, 4.389, 6.059], [1.658, 1.63, 15.36], [1.598, 4.3, 7.356], [4.32, 9.042, 11.545], [5.981, 8.136, 6.097], [6.776, 9.847, 11.052], [1.528, 5.65, 5.146], [5.246, 10.282, 10.971], [9.491, 1.085, 6.266], [6.155, 3.925, 9.126], [8.904, 10.156, 5.815], [3.611, 9.394, 7.592], [0.962, 7.053, 5.827], [5.565, 3.254, 12.982], [10.357, 8.296, 9.857], [8.002, 9.655, 13.305], [0.94, 3.053, 15.154], [6.544, 5.23, 9.987], [7.969, 0.021, 11.957], [4.721, 7.521, 10.948], [8.875, 8.168, 7.54], [4.966, 9.235, 8.483], [0.256, 5.11, 7.86], [6.192, 7.214, 11.621], [7.371, 6.351, 10.819], [3.306, 9.262, 5.993], [0.202, 9.66, 10.692], [4.959, 0.036, 9.419], [8.444, 2.309, 6.046], [2.524, 5.548, 23.593], [2.521, -0.889, 19.988], [2.52, 0.299, 23.596], [2.247, 7.739, 13.962], [6.022, 7.988, 23.652], [9.626, -0.859, 20.049], [4.269, 0.338, 21.642], [4.151, 4.539, 17.989], [9.523, 4.177, 22.121], [4.272, 1.592, 23.226], [0.773, 6.84, 23.223], [6.017, 3.476, 18.053], [7.771, 6.841, 23.223], [2.48, 4.38, 19.985], [2.65, 2.973, 18.259], [1.604, 7.232, 16.899], [7.771, 0.341, 21.641], [0.772, 1.59, 23.224], [0.682, 0.619, 19.567], [2.523, 7.989, 23.655], [5.072, 6.367, 14.126], [0.774, 3.062, 21.835], [0.768, 0.34, 21.64], [2.523, 2.74, 23.653], [9.521, 5.545, 23.594], [7.769, 5.59, 21.639], [7.291, 5.306, 17.815], [2.508, 8.405, 18.231], [6.02, 5.547, 23.593], [9.522, 2.736, 23.647], [2.311, 6.945, 19.62], [2.525, 9.427, 22.126], [4.173, 5.784, 19.567], [6.022, 0.298, 23.596], [6.022, 4.177, 22.122], [9.505, 1.692, 20.01], [9.48, 4.557, 19.965], [0.735, 5.646, 19.461], [4.153, 0.438, 19.551], [7.772, 8.314, 21.836], [6.022, 9.427, 22.126], [9.523, 7.985, 23.647], [6.023, 2.739, 23.65], [8.114, 0.366, 19.495], [4.27, 5.588, 21.636], [6.095, -0.513, 19.767], [9.72, 6.484, 18.428], [4.611, 2.053, 18.482], [5.97, 4.465, 19.951], [4.272, 3.062, 21.836], [4.272, 6.839, 23.223], [0.975, -0.723, 17.905], [7.344, 2.086, 18.543], [7.773, 1.592, 23.224], [8.504, 7.17, 16.702], [5.823, 8.381, 18.295], [4.272, 8.312, 21.837], [2.522, 1.618, 19.794], [2.977, 6.082, 13.351], [7.793, 6.115, 19.542], [9.524, 9.427, 22.124], [0.776, 8.313, 21.837], [2.523, 4.176, 22.123], [7.772, 3.063, 21.834], [6.425, 7.823, 16.441], [0.158, 5.539, 15.436], [7.8, 8.007, 18.578], [4.214, 7.131, 17.913], [2.486, 1.132, 14.08], [9.522, 0.295, 23.596], [0.771, 5.588, 21.639], [0.775, 2.187, 18.203], [9.331, 3.044, 18.153], [4.81, 1.655, 14.796], [4.944, 5.795, 16.142], [5.819, 3.729, 16.086], [4.15, -0.834, 17.971], [6.373, 8.276, 14.071], [10.228, 7.266, 13.28], [9.612, 8.742, 16.215], [2.807, 1.931, 16.494], [5.862, 7.025, 19.81], [2.839, 9.648, 13.242], [8.134, 6.779, 14.826], [10.383, 4.045, 11.282], [9.165, 0.414, 17.663], [0.98, 9.267, 12.034], [1.329, 5.398, 12.7], [7.29, 4.634, 13.896], [9.503, 3.887, 13.548]]}, "run_times": ["melt and quench of 2 cells with the learned potential PET-MAD, 64 runs (162 atoms): 1,998 to 7,492 s each on 4 vCPUs (AMD EPYC, Intel Xeon).", "r²SCAN relaxation, 128 runs (162 atoms): 122 to 1,138 s each on 16 vCPUs (AMD EPYC, Intel Xeon).", "HSE06 single point, 4 runs (162 atoms): 464 to 1,174 s each on 16 vCPUs (AMD EPYC, Intel Xeon)."]}